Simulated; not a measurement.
{"formula": "Ti4Ni2O", "space_group": "Fd-3m", "property": "relaxed structure and ground state", "method": {"name": "r²SCAN0", "program": "dft", "in_general": "The crystal is relaxed with density functional theory in a plane-wave PAW code, using r²SCAN0, a hybrid of r²SCAN with a quarter of exact exchange, with spin. DFT starts from a learned potential's guess (PET-MAD or PET-OMat) where that lies near the starting structure, and from the starting structure too where the guess goes far. A few collinear magnetic orders are tried wherever a moment survives, and the relaxation keeps the starting symmetry unless such an order lowers it. All this is at 0 K, for perfectly ordered crystals, without zero-point energy, spin–orbit coupling, a Hubbard U or long-range dispersion forces. Here r²SCAN relaxes each crystal first and searches its magnetic orders. r²SCAN0 then relaxes it again on a coarser k-mesh, and its energy is corrected to the usual mesh by the change that r²SCAN shows between the two. In HSE06, where we tested it, that leaves an error of about 2 meV per atom in an insulator, and up to 20 in a metal. Where both functionals give a crystal no moments and a gap of over 0.15 eV, and r²SCAN shows that the coarser mesh displaces its structure, that is corrected in the same way.", "caveats": ["Elemental Ni's magnetic order and energy are in doubt, since its d orbitals have several states. In our tests in HSE06, a ferromagnet of lower symmetry lay 0.05 eV per atom below the cubic one that was compared."]}, "notes": ["r²SCAN0 began from r²SCAN's result, and ran on a coarser k-mesh. Its energy is corrected to the usual mesh by the change that r²SCAN shows between the two, which in a metal leaves it uncertain by 5 to 20 meV per atom.", "Elemental Ni's magnetic order and energy are in doubt, since its d orbitals have several states. In our tests in HSE06, a ferromagnet of lower symmetry lay 0.05 eV per atom below the cubic one that was compared."], "values": {"volume_Å3_per_atom": 12.74, "density_g_per_cm3": 6.05, "formation_energy_eV_per_atom": -1.123, "band_gap_eV": 0.0, "magnetic_order": "ferromagnetic", "net_spin_moment_μB_per_formula_unit": 3.58, "largest_atomic_spin_moment_μB": 0.7}, "structure": {"origin_choice": 2, "cell": {"a": 11.258}, "sites": [["Ti", "16c", 0, 0, 0], ["Ti", "48f", 0.4416, 0.125, 0.125], ["Ni", "32e", 0.206, 0.206, 0.206], ["O", "16d", 0.5, 0.5, 0.5]], "relaxed_in": "r²SCAN0", "starting_structure": "a measured one from the Crystallography Open Database", "before_relaxation": {"space_group": "Fd-3m", "origin_choice": 2, "cell": {"a": 11.328}, "sites": [["Ti", "16c", 0, 0, 0], ["Ti", "48f", 0.437, 0.125, 0.125], ["Ni", "32e", 0.209, 0.209, 0.209], ["O", "16d", 0.5, 0.5, 0.5]]}}, "measured": ["Measured at an unlisted temperature: a = 11.328 Å (Transactions of the Metallurgical Society of AIME 227, 674, 1963; COD 1527849). The relaxed volume is 1.8% smaller. In the measured cell, the relaxed fractional coordinates put every atom within 0.06 Å of its measured place."], "notes_on_the_results": {"notes": ["Relaxed Ti₄Ni₂O: space group Fd-3m, 28 atoms in the primitive cell, 12.74 Å³ per atom, 6.05 g/cm³", "Neighbours: Ti1 has 6 Ni at 2.42 Å and 6 Ti at 2.93 Å [icosahedron]. Ti2 has 2 O at 2.10 Å (143° apart), 4 Ni (2 at 2.70 and 2 at 2.95 Å) and 10 Ti (4 at 2.92, 2 at 2.93 and 4 at 3.01 Å). Ni has 9 Ti (3 at 2.42, 3 at 2.70 and 3 at 2.95 Å) and 3 Ni at 2.58 Å. O has 6 Ti at 2.10 Å [OTi₆ octahedron].", "Formation energy: −1.123 eV per atom, from ω-Ti (space group P6/mmm, ferrimagnetic in the lowest state that our search found in r²SCAN0, unlike the real metal; r²SCAN0 puts this form 99 meV per atom lower than hcp Ti), fcc Ni (space group Fm-3m, antiferromagnetic in the lowest state that our search found in r²SCAN0, unlike the real metal) and O₂ molecules.", "Magnetism: ferromagnetic, with a net moment of 3.58 μB per formula unit (μ₀M = 0.468 T). The pairs that O bridges at over 140° are Ti–O–Ti at 4.19 Å (180°). The moments within atomic spheres, whose radii are about 0.4 of each atom's shortest bond and so grow with it, are Ti1 −0.15, Ti2 0.56, Ni 0.70 μB. r²SCAN searched the magnetic orders from 12 collinear starts, and its best with opposed spins was then relaxed in r²SCAN0 too. In r²SCAN0 that lies 39 meV per magnetic atom above parallel spins, give or take 28 on these k-meshes. In r²SCAN itself, the best order with opposed spins lies 6.7 meV per magnetic atom above parallel spins.", "r²SCAN had relaxed the crystal to 12.83 Å³ per atom.", "Band gap (r²SCAN0): none, so it is a metal."]}, "run_times": {"this_calculation": ["r²SCAN single point, 4 runs (28 atoms): from 23 s (5×5×5 k-mesh, light settings) to 38 s (32 k-points, spin-polarised) on 4 vCPUs, summing to 2.1 min.", "r²SCAN single point, 15 runs (spin-polarised): from 9 s (28 atoms, 128 k-points, light settings) to 4.5 min (56 atoms, 196 k-points) on 16 vCPUs, summing to 20 min.", "r²SCAN relaxation, 4 runs (spin-polarised, 6 steps): from 35 s to 93 s (both of those: 28 atoms, 5×5×5 k-mesh) on 16 vCPUs, summing to 5.0 min.", "r²SCAN single point, 7 runs (28 atoms, 5×5×5 k-mesh, spin-polarised, light settings): 22 s to 2.2 min each on 16 vCPUs, summing to 7.7 min.", "r²SCAN0 single point, 3 runs (spin-polarised): from 11 min (28 atoms, 32 k-points) to 65 min (56 atoms, 16 k-points) on 32 vCPUs, summing to 91 min.", "PBEsol+U single point, 8 runs (spin-polarised): from 15 s (28 atoms, 2×2×2 k-mesh) to 1.9 min (56 atoms, 4 k-points) on 4 vCPUs (Intel Xeon), summing to 5.4 min.", "PBEsol+U search for the lowest filling of the orbitals (28 atoms, 2×2×2 k-mesh, spin-polarised, light settings): 68 s on 4 vCPUs (Intel Xeon).", "PBEsol+U search for the lowest filling of the orbitals (56 atoms, 4 k-points, spin-polarised, light settings): 11 min on 16 vCPUs (AMD EPYC).", "r²SCAN0 single point, with its SCF unconverged, 2 runs (56 atoms, 16 k-points, spin-polarised): 9.3 to 15 min each on 32 vCPUs (AMD EPYC).", "r²SCAN0 relaxation, 2 runs (spin-polarised): 23 min (28 atoms, 32 k-points, 5 steps) and 2.9 h (56 atoms, 16 k-points, 7 steps) on 32 vCPUs (AMD EPYC).", "Together these used 178 vCPU-hours."]}}